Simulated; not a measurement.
{"formula": "Ti6Mo2Zn", "space_group": "C2/m", "property": "surface energy and work function", "of": {"face": "(4 0 -3)", "termination": "Ti6Mo2Zn, with Ti6Mo2Zn at 2.29 Å beneath it as cut"}, "method": {"name": "r²SCAN on a slab", "program": "dft", "known_error": "In our r²SCAN tests on four faces of Fe and Ni, work functions were 0.25 to 1.0 eV too low, and Fe's mean surface energy matched measurement; other magnets' are untested."}, "notes": ["The slab was started in the crystal's magnetic order, and no other was tried at the face.", "The surface stress is rough: in our test on one face of a metal, it went from 0.8 to 1.9 N/m with the mesh and the thickness.", "The moments are sizes, for each element's outermost atoms, however deep those lie. Each is within a sphere whose radius is about 0.4 of its atom's shortest bond, so a change in that bond at the face changes the value by that alone.", "The cut breaks 23.4 Ti–Ti (2.85 to 3.14 Å), 15.6 Ti–Mo (2.70 to 3.21 Å), 12.5 Ti–Zn (2.74 to 3.26 Å) and 4.7 Mo–Mo (2.63 to 3.29 Å) bonds per nm², for the two new faces together.", "The slab is bare and stoichiometric. A learned potential (PET-OMat) chose its cut and starting positions, from which r²SCAN relaxed it. A reconstruction may have been missed, and no other thickness was tried.", "The remaining notes are on the crystal's structure and ground state.", "r²SCAN can give a metal moments that are too large, or that the real one lacks, and can choose the wrong order."], "structure": {"cell": {"a": 9.77, "b": 4.431, "c": 8.342, "beta": 125.5}, "sites": [["Ti", "4i", 0.0149, 0, 0.34], ["Ti", "4i", 0.3262, 0, 0.1148], ["Ti", "4i", 0.3236, 0, 0.7611], ["Mo", "4i", 0.3451, 0, 0.4505], ["Zn", "2a", 0, 0, 0]], "relaxed_in": "r²SCAN", "starting_structure": "a calculated one from the Alexandria database", "slab": {"atoms": 45, "thickness_A": 11.5, "surface_cell": {"a": 4.43, "b": 14.63, "gamma": 98.7}}}, "values": {"surface_energy_J_per_m2": 2.1, "work_function_eV": 4.33, "tensile_surface_stress_averaged_over_directions_N_per_m": 1.1, "outer_atoms_move_out_from_slab_middle_A": {"Ti": {"least": -0.14, "greatest": 0.11}, "Mo": -0.17, "Zn": -0.23}, "moment_within_spheres_of_topmost_atoms_μB": {"Ti": {"least": 0.72, "greatest": 1.2}}, "their_moment_within_spheres_in_the_crystal_μB": {"Ti": {"least": 0.08, "greatest": 0.87}}}, "ground_state": {"method": "r²SCAN", "program": "dft", "energy_above_hull_meV_per_atom": 27, "magnetic_order": "ferromagnetic"}, "run_times": {"this_property": ["The learned potential PET-OMat, first guess at the structure, which DFT may not use (9 atoms): 9 s on 4 vCPUs (Intel Xeon).", "The learned potential PET-OMat, screening and relaxations of candidate slabs, 3 runs (at most 96 atoms): from 24 s (1 face) to 2.9 min (19 faces) on 16 vCPUs, summing to 4.0 min.", "r²SCAN relaxation in a fixed cell, 4 runs (spin-polarised, cell with vacuum): from 46 s (18 atoms, 81 k-points, 5 steps) to 7.1 min (45 atoms, 27 k-points, 7 steps) on 16 vCPUs, summing to 11 min.", "r²SCAN single point, 8 runs (spin-polarised): from 60 s (18 atoms, 169 k-points, cell with vacuum) to 4.9 min (45 atoms, 52 k-points, cell with vacuum) on 16 vCPUs, summing to 21 min.", "Together these used 9.7 vCPU-hours.", "These runs were for 4 cuts of its faces together."]}}